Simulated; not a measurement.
{"title": "H* + H* → H₂(g), at facing atoms of two dimer rows (Ge–H and Ge–H) on H-covered Si(001)-2×1", "sort": "recombinative desorption", "process": "epitaxy on Si from the vapour, or its doping, pretreatment or contamination", "equation": "H* + H* → H₂(g)", "surface": "H-covered Si(001)-2×1: rows of dimers, eight to a cell. Each dangling bond bears H. The site is facing atoms of two dimer rows (Ge and Ge), which each bear H. In the equation, * marks a group on the surface.", "series": [{"series": "recombinative desorption, as the site changes (reaction: H* + H* → H₂(g); crystal: Si; face: (001)-2×1; cover of the other sites: H; site's atoms: Ge and Ge)", "what_changes": "the site", "here": "at facing atoms of two dimer rows (Ge–H and Ge–H)"}, {"series": "recombinative desorption, as the site's atoms change (reaction: H* + H* → H₂(g); crystal: Si; face: (001)-2×1; cover of the other sites: H; site: facing atoms of two dimer rows)", "what_changes": "the site's atoms", "here": "at facing atoms of two dimer rows (Ge–H and Ge–H)"}, {"series": "recombinative desorption, as the cover of the other sites changes (reaction: H* + H* → H₂(g); crystal: Si; face: (001)-2×1; at facing atoms of two dimer rows (Ge–H and Ge–H))", "what_changes": "the cover of the other sites", "here": "H"}, {"series": "recombinative desorption, as the reaction changes (crystal: Si; face: (001)-2×1; cover of the other sites: H; site: facing atoms of two dimer rows; site's atoms: Ge and Ge)", "what_changes": "the reaction", "here": "H* + H* → H₂(g), at facing atoms of two dimer rows (Ge–H and Ge–H)"}], "method": {"slab": "The slab has 7 atomic layers, and was built at the bulk's r²SCAN+rVV10 lattice constants. Its lowest two layers are held, as is the underside's ending of H. The top's reconstruction and cover were chosen, and weren't tested against others. For this record DFT relaxed all but the 64 held atoms of the slab's 160 (Ge₂Si₁₁₀H₄₈), in a periodic cell of 15.37 by 15.37 Å at 90° (2.36 nm²) that is 22.5 Å high.", "dft": "Plane-wave PAW DFT in our DFT code, with a cutoff of 510 eV (around which the plane waves fade out), the single k-point (0.25, 0.25), Gaussian smearing of 0.02 eV and a dipole correction. Each gas is one molecule in a box, at the same cutoff. Structures were converged on r²SCAN+rVV10's own forces, to 0.03 eV/Å unless a doubt says otherwise, by our optimiser, in which a learned potential only chooses the next point. Each energy is then a single point with a search for lower electronic states, magnetic ones included. The values in HSE06-D3(BJ), rev-vdW-DF2 and RPBE are such single points on r²SCAN+rVV10's structures, and not those methods' own minima or saddles. RPBE has no dispersion term, so can put a state that dispersion binds, as it does a large adsorbed molecule, far too high.", "search": "Paths were searched with the potential PET-MAD (PET-MAD-S 1.6, learned from r²SCAN without spin), with D3(BJ) added. From 1 choice of reacting atoms it relaxed 95 poses with the bonds half made, tried to climb from 1 of them to saddles, and drove the bonds from 10 other starts, and found 11 paths, repeats included. One of the lowest paths was then tried in DFT. Each saddle has a negative curvature in DFT, and was followed down on both sides. A lower path, or another reaction altogether, may exist.", "clusters": "A value “on a cluster” is the slab's in HSE06-D3(BJ), plus the named method's less HSE06-D3(BJ)'s on H20Ge2Si9, which is cut from each structure around the reacting atoms, with H on its 16 cut bonds. A gas is its own cluster. Those runs are our DFT code's, all-electron and scalar-relativistic, with the functionals in x2c-TZVPPall with added diffuse functions, and with no counterpoise correction. Whatever the cluster leaves out, such as most of a molecule's binding by dispersion, stays the hybrid's. As a test of the cut, the change from r²SCAN+rVV10 to HSE06-D3(BJ) in the barrier differs by 0.00 eV between cluster and slab, or 0% of that value.", "zero_point_terms": "They are harmonic, from the vibrations of 12 atoms at and around the reacting bonds, with all the others held. Each is for r²SCAN+rVV10's own states, and needn't suit a method whose value is between others.", "warnings": "The optimiser's points go through the program's interface for dynamics, which can warn of a trajectory's energy whenever the search jumps to an unrelated structure. A real change of electronic state at a given structure shows against its single point, and is then listed as a doubt."}, "known_errors": ["This sort of step missed our check against measurements. Against 6 measured barriers to the desorption of H₂ from Si, Ge and diamond, and of HCl and HBr from Ge, with zero-point terms added and the lowest of our mechanisms for each, r²SCAN+rVV10 was off by 0.33 eV on average (15% of their mean size), and too high in 4. On the same structures the error was 0.34 eV (15%) in HSE06-D3(BJ), 0.43 eV (19%) in rev-vdW-DF2, 0.49 eV (21%) in RPBE. Of 8 differences over 0.3 eV between those cases, r²SCAN+rVV10 had the right sign in 8, and was off by 0.63 eV (39%) on average. Most of the references rest on desorption peaks with an assumed prefactor, and are uncertain by about 15%. The largest misses, on diamond, are each for one mechanism. ", "In 94 random steps of this kind, a second search with two to four times the tries found a path more than 0.1 eV lower, or one with no barrier, in 6, where barriers averaged 1.0 eV. Six slower ones hadn't ended, and neither search can find a mechanism that wasn't among its routes.", "On our structures, mostly of non-metals, VASP's single points repeated 133 of r²SCAN+rVV10's barriers to 0.008 eV on average (1% of their mean size), and 159 reaction energies to 0.012 eV (1%). A finer k-mesh moved such values by under 0.01 eV on average (under 1%), and by 0.17 eV at most.", "Energies are electronic ones, extrapolated to no smearing, with no zero-point, thermal or entropy terms and no spin–orbit coupling. They hold for this slab and coverage, and the slab's size wasn't varied for this case."], "doubts": ["Some of these results are doubtful; see the notes after them."], "reacting_bonds": {"site_and_mechanism": "the two groups join and leave", "bonds_to_form": ["H159–H160"], "bonds_to_break": ["Ge11–H159", "Ge10–H160"]}, "outcome": "One saddle was found on the path.", "values": [{"quantity": "barrier", "definition": "The energy of the saddle less that of the surface before the step.", "eV": {"r²SCAN+rVV10": 2.06, "HSE06-D3(BJ)": 2.12, "rev-vdW-DF2": 1.75, "RPBE": 1.82, "ωB97M-V on a cluster": 2.68}, "agreement": "The slab's 3 methods with dispersion span 0.37 eV, or 18% of r²SCAN+rVV10's value.", "zero_point_term_to_add_eV": {"r²SCAN+rVV10": -0.15}}, {"quantity": "reverse barrier", "definition": "The energy of the saddle less that of the path's end.", "eV": {"r²SCAN+rVV10": 0.33, "HSE06-D3(BJ)": 0.37, "rev-vdW-DF2": 0.18, "RPBE": 0.31, "ωB97M-V on a cluster": null}, "agreement": "The slab's 3 methods with dispersion span 0.19 eV, or 58% of r²SCAN+rVV10's value.", "zero_point_term_to_add_eV": {"r²SCAN+rVV10": -0.05}}, {"quantity": "reaction energy", "definition": "The energy of the products apart less that of the surface before the step. It's negative where the step releases energy. The surface after is the lowest of 3 relaxed forms.", "eV": {"r²SCAN+rVV10": 1.77, "HSE06-D3(BJ)": 1.82, "rev-vdW-DF2": 1.64, "RPBE": 1.47, "ωB97M-V on a cluster": null}, "agreement": "The slab's 3 methods with dispersion agree on the sign, and span 0.18 eV, or 10% of r²SCAN+rVV10's value. RPBE, without dispersion, has the same sign as r²SCAN+rVV10.", "zero_point_term_to_add_eV": {"r²SCAN+rVV10": -0.14}}, {"quantity": "reaction energy before anything leaves", "definition": "The energy of the path's end less that of the surface before the step.", "eV": {"r²SCAN+rVV10": 1.73, "HSE06-D3(BJ)": 1.74, "rev-vdW-DF2": 1.57, "RPBE": 1.52, "ωB97M-V on a cluster": null}, "agreement": "The slab's 3 methods with dispersion agree on the sign, and span 0.17 eV, or 10% of r²SCAN+rVV10's value. RPBE, without dispersion, has the same sign as r²SCAN+rVV10.", "zero_point_term_to_add_eV": {"r²SCAN+rVV10": -0.1}}, {"quantity": "desorption energy of what leaves", "definition": "The energy of the products apart less that of the path's end. It includes the surface's relaxation afterwards, and no barrier to it was searched for.", "eV": {"r²SCAN+rVV10": 0.04, "HSE06-D3(BJ)": 0.07, "rev-vdW-DF2": 0.07, "RPBE": -0.04, "ωB97M-V on a cluster": null}, "agreement": "The slab's 3 methods with dispersion agree on the sign, and span 0.03 eV. RPBE, without dispersion, has the opposite sign to r²SCAN+rVV10.", "zero_point_term_to_add_eV": {"r²SCAN+rVV10": -0.04}}], "rate_constants": {"about": "log₁₀ of rates in s⁻¹ over one saddle at one site, by harmonic transition-state theory. Each takes its method's energies, and r²SCAN+rVV10's quantum vibrations of the atoms that the zero-point terms cover, with those under 50 cm⁻¹ raised to that. The spread is that of the methods with dispersion. It isn't the whole error, since tunnelling, other paths, anharmonic motion and the other atoms' entropy are left out. None is given where a barrier is too low for the theory, or from a molecule that the method binds by under 3kT. They haven't been checked against measurements, and aren't rates of growth or etching.", "tables": [{"of": "From the surface before the step over the saddle.", "rates": [{"celsius": 400, "log10_per_second": {"r²SCAN+rVV10": -1.2, "HSE06-D3(BJ)": -1.6, "rev-vdW-DF2": 1.1, "RPBE": 0.6, "ωB97M-V on a cluster": -5.8}, "spread_in_decades": 6.9}, {"celsius": 600, "log10_per_second": {"r²SCAN+rVV10": 2.2, "HSE06-D3(BJ)": 1.9, "rev-vdW-DF2": 4.0, "RPBE": 3.6, "ωB97M-V on a cluster": -1.4}, "spread_in_decades": 5.4}, {"celsius": 800, "log10_per_second": {"r²SCAN+rVV10": 4.3, "HSE06-D3(BJ)": 4.1, "rev-vdW-DF2": 5.8, "RPBE": 5.4, "ωB97M-V on a cluster": 1.4}, "spread_in_decades": 4.4}, {"celsius": 1000, "log10_per_second": {"r²SCAN+rVV10": 5.8, "HSE06-D3(BJ)": 5.6, "rev-vdW-DF2": 7.0, "RPBE": 6.7, "ωB97M-V on a cluster": 3.3}, "spread_in_decades": 3.7}]}]}, "notes": ["ωB97M-V on a cluster gave no energy for the path's end and the surface after the step. A closed shell or a doublet on the cluster can't stand for the slab's spin."], "states": {"about": "All of these are r²SCAN+rVV10's, unless a key names another method. An atom's number is its place in the cell, and a bonded neighbour is any atom within about 1.3 times the sum of the covalent radii, which at a saddle can be a mere contact. Energies count from the surface before the step, with any arriving gas far away. An imaginary wavenumber is from DFT's curvature along a direction that the optimiser's model gave, so its size is a lower limit. Stiff vibrations are the harmonic ones above 1300 cm⁻¹, of the atoms around the reacting bonds alone. Bader's charges are left out where their basins were doubtful, and on a slab with covalent bonds between like atoms, where their signs can mislead. Löwdin's are on another scale, and are too positive by the electrons that their orbitals miss, as their mean shows. Atoms' moments are Hirshfeld's. A slab's gap and edges are those of the whole thin slab at its k-points, surface states and underside included, so they aren't the material's own. Those points omit Γ, so they can overstate even the slab's gap, and serve only to compare states. Where a molecule has no bound empty level, its LUMO is a state of its box. The dipole is the whole cell's, and is positive where its positive end is on top.", "in_order": [{"state": "the surface before the step", "is": "a minimum", "energy_eV": 0.0, "lengths_Å": {"H159–H160": 4.17, "Ge11–H159": 1.54, "Ge10–H160": 1.54}, "stiff_vibrations_per_cm": [2063, 2066, 2159, 2161], "bonded_neighbours_Å": {"Ge10": "H160 1.54, Si26 2.39, Si22 2.39, Si9 2.45", "Ge11": "H159 1.54, Si23 2.39, Si27 2.39, Si12 2.45", "H159": "Ge11 1.54", "H160": "Ge10 1.54"}, "loewdin_charges_e": {"Ge10": 0.03, "Ge11": 0.03, "H159": -0.01, "H160": -0.01, "mean of all atoms": 0.04}, "gap_eV": {"r²SCAN+rVV10": 1.99, "HSE06-D3(BJ)": 2.45}, "band_edges_from_the_vacuum_eV": {"r²SCAN+rVV10": {"highest_filled": -5.37, "lowest_empty": -3.38}, "HSE06-D3(BJ)": {"highest_filled": -5.62, "lowest_empty": -3.17}}, "dipole_e_Å": 0.21}, {"state": "the path's start", "is": "a minimum", "energy_eV": 0.0, "lengths_Å": {"H159–H160": 4.16, "Ge11–H159": 1.54, "Ge10–H160": 1.54}}, {"state": "the saddle", "is": "a saddle", "energy_eV": 2.06, "lengths_Å": {"H159–H160": 1.03, "Ge11–H159": 1.95, "Ge10–H160": 1.95}, "angles_deg": {"Ge11–H159–H160": 154, "Ge10–H160–H159": 154}, "imaginary_wavenumber_per_cm": 866, "stiff_vibrations_per_cm": [2158, 2160], "bonded_neighbours_Å": {"Ge10": "H160 1.95, Si26 2.38, Si22 2.38, Si9 2.59", "Ge11": "H159 1.95, Si27 2.38, Si23 2.38, Si12 2.59", "H159": "Ge11 1.95", "H160": "Ge10 1.95"}, "loewdin_charges_e": {"Ge10": -0.02, "Ge11": -0.02, "H159": 0.0, "H160": 0.0, "mean of all atoms": 0.04}, "gap_eV": {"r²SCAN+rVV10": 1.19, "HSE06-D3(BJ)": 1.57}, "dipole_e_Å": 0.2}, {"state": "the path's end", "is": "a minimum", "energy_eV": 1.73, "lengths_Å": {"H159–H160": 0.75, "Ge11–H159": 2.97, "Ge10–H160": 2.96}, "stiff_vibrations_per_cm": [2159, 2161, 4273], "bonded_neighbours_Å": {"Ge10": "Si26 2.39, Si22 2.39, Si9 2.45", "Ge11": "Si23 2.39, Si27 2.39, Si12 2.45", "H159": "H160 0.75", "H160": "H159 0.75"}, "loewdin_charges_e": {"Ge10": -0.05, "Ge11": -0.05, "H159": 0.03, "H160": 0.03, "mean of all atoms": 0.04}, "moments_muB": {"cell": 0.0, "Ge11": -0.52, "Ge10": 0.52}, "gap_eV": {"r²SCAN+rVV10": 1.03, "HSE06-D3(BJ)": 1.38}, "dipole_e_Å": 0.19}, {"state": "the surface after the step", "is": "a minimum", "stiff_vibrations_per_cm": [2159, 2161], "bonded_neighbours_Å": {"Ge10": "Si22 2.39, Si26 2.39, Si9 2.45", "Ge11": "Si23 2.39, Si27 2.39, Si12 2.45"}, "loewdin_charges_e": {"Ge10": -0.05, "Ge11": -0.05, "mean of all atoms": 0.04}, "moments_muB": {"cell": 0.0, "Ge11": -0.56, "Ge10": 0.56}, "gap_eV": {"r²SCAN+rVV10": 1.02, "HSE06-D3(BJ)": 1.38}, "band_edges_from_the_vacuum_eV": {"r²SCAN+rVV10": {"highest_filled": -5.09, "lowest_empty": -4.07}, "HSE06-D3(BJ)": {"highest_filled": -5.26, "lowest_empty": -3.88}}, "dipole_e_Å": 0.19}, {"state": "the leaving gas", "is": "a molecule of H₂", "lengths_Å": {"H159–H160": 0.74}, "stiff_vibrations_per_cm": [4431], "bonded_neighbours_Å": {"H159": "H160 0.74", "H160": "H159 0.74"}, "loewdin_charges_e": {"H159": 0.04, "H160": 0.04, "mean of all atoms": 0.04}, "homo_lumo_gap_eV": {"r²SCAN+rVV10": 10.91, "HSE06-D3(BJ)": 11.49}}]}, "structures": {"about": "Positions in Å of the reacting groups and the atoms that hold them, with the vacuum along +z. The slab is periodic in its plane, so two bonded atoms may be printed a cell apart. The minima and saddles are r²SCAN+rVV10's.", "the path's start": "Si9 0.68 7.69 14.99; Ge10 3.13 7.69 15.02; Ge11 8.40 7.69 15.02; Si12 10.85 7.69 14.99; Si22 3.74 5.74 13.76; Si23 7.79 5.74 13.76; Si26 3.74 9.63 13.76; Si27 7.79 9.63 13.76; H159 7.85 7.69 16.46; H160 3.69 7.69 16.46", "the saddle": "Si9 0.91 7.69 15.09; Ge10 3.50 7.69 14.99; Ge11 8.03 7.69 14.99; Si12 10.62 7.69 15.09; Si22 3.78 5.72 13.69; Si23 7.75 5.72 13.69; Si26 3.78 9.66 13.69; Si27 7.75 9.66 13.69; H159 6.28 7.69 15.84; H160 5.25 7.69 15.84", "the path's end": "Si9 0.65 7.69 14.99; Ge10 3.10 7.69 15.00; Ge11 8.43 7.69 15.00; Si12 10.88 7.69 14.99; Si22 3.74 5.74 13.77; Si23 7.79 5.74 13.77; Si26 3.74 9.64 13.77; Si27 7.79 9.64 13.77; H159 6.13 7.69 16.89; H160 5.38 7.70 16.89"}, "notes_on_the_results": {"doubts": ["A lower electronic state turned up at the path's end, and was relaxed there. The path itself was followed in a higher one."]}, "run_times": ["relaxations with the learned potential PET-MAD and D3(BJ) (160 atoms): 33 s on 8 vCPUs (AMD EPYC).", "search for the step's paths with the learned potential PET-MAD and D3(BJ) (160 atoms): 485 s on 16 vCPUs (Intel Xeon).", "r²SCAN+rVV10 relaxation in our DFT code, with the learned potential PET-MAD choosing the steps, 5 runs (158 to 160 atoms): 64 to 435 s each on 16 vCPUs (AMD EPYC, Intel Xeon).", "r²SCAN+rVV10 single point in our DFT code, with a search for lower electronic states, 9 runs (158 to 160 atoms): 89 to 397 s each on 16 vCPUs (AMD EPYC, Intel Xeon).", "r²SCAN+rVV10 search for saddles and their ends in our DFT code, with the learned potential PET-MAD choosing the steps (160 atoms): 495 s on 16 vCPUs (AMD EPYC).", "r²SCAN+rVV10 relaxation of a molecule in our DFT code, with the learned potential PET-MAD choosing the steps (2 atoms): 12 s on 8 vCPUs (AMD EPYC).", "r²SCAN+rVV10 single point of a molecule in our DFT code, with a search for lower electronic states (2 atoms): 20 s on 8 vCPUs (AMD EPYC).", "rev-vdW-DF2 single point of a molecule in our DFT code, with a search for lower electronic states (2 atoms): 12 s on 8 vCPUs (AMD EPYC).", "RPBE single point of a molecule in our DFT code, with a search for lower electronic states (2 atoms): 8 s on 8 vCPUs (AMD EPYC).", "HSE06-D3(BJ) single point of a molecule in our DFT code, with a search for lower electronic states (2 atoms): 13 s on 8 vCPUs (AMD EPYC).", "rev-vdW-DF2 single point in our DFT code, with a search for lower electronic states (160 atoms): 64 s on 16 vCPUs (AMD EPYC).", "RPBE single point in our DFT code, with a search for lower electronic states (160 atoms): 72 s on 16 vCPUs (AMD EPYC).", "HSE06-D3(BJ) single point in our DFT code, with a search for lower electronic states (160 atoms): 21 s on one H200.", "rev-vdW-DF2 single points on 3 structures in our DFT code, with a search for lower electronic states (160 atoms): 455 s on 16 vCPUs (Intel Xeon).", "RPBE single points on 3 structures in our DFT code, with a search for lower electronic states (160 atoms): 338 s on 16 vCPUs (AMD EPYC).", "HSE06-D3(BJ) single points on 3 structures in our DFT code, with a search for lower electronic states (160 atoms): 72 s on one H200.", "r²SCAN+rVV10 force constants by finite differences in our DFT code, 4 runs (158 to 160 atoms): 750 to 3,427 s each on 16 vCPUs (AMD EPYC).", "r²SCAN+rVV10 force constants by finite differences in our DFT code (2 atoms): 23 s on 8 vCPUs (AMD EPYC).", "single points of a molecule or a capped cluster in HSE06-D3(BJ), ωB97M-V, r²SCAN+rVV10, in a triple-zeta basis, in our DFT code, 3 runs (2 to 31 atoms): 4 to 68 s each on 8 vCPUs (AMD EPYC, Intel Xeon)."]}